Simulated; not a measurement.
{"formula": "BeS", "space_group": "F-43m", "property": "an insulator's optical gap, which is its quasiparticle gap less the exciton's binding", "method": {"name": "G₀W₀ with the Bethe–Salpeter equation, starting from the crystal as relaxed in r²SCAN", "program": "dft", "as_run": ["Optical gap by G₀W₀ and the Bethe–Salpeter equation, in the DFT code, from r²SCAN's states on its structure from r²SCAN. Spin–orbit coupling, phonons and the ions' screening are left out."], "by_quantity": ["optical gap: G₀W₀ and the Bethe–Salpeter equation, for the lowest exciton, which may be dark or indirect; estimated for the indirect exciton, with the direct one at 7.22 eV"], "in_general": "The lowest singlet exciton's binding energy is taken off G₀W₀'s gap from r²SCAN, which copper can make 1 eV too low. Spin–orbit coupling, phonons and the ions' screening are left out. The result missed 45 measured optical gaps above 3 eV by 0.4 eV on average, against HSE06's 0.8. It was 0.3 eV too high in d⁰ and f⁰ oxides under 5 eV, probably partly because our basis is incomplete, and averaged 0.3 too low above 5 eV. The DFT code calculates the quasiparticle levels and solves the equation. Our own scripts extrapolate both in k-points and basis, subtract the binding from the gap, and use the Wannier–Mott formula for an exciton that is too wide.", "caveats": ["No parameter was fitted to measurement, but r²SCAN is G₀W₀'s usual start here because it came nearest to measured gaps in tests, which may have included this crystal."]}, "notes": ["Optical gap by G₀W₀ and the Bethe–Salpeter equation, in the DFT code, from r²SCAN's states on its structure from r²SCAN. Spin–orbit coupling, phonons and the ions' screening are left out."], "structure": {"cell": {"a": 4.869}, "sites": [["Be", "4a", 0, 0, 0], ["S", "4c", 0.25, 0.25, 0.25]], "relaxed_in": "r²SCAN", "starting_structure": "a measured one from the Crystallography Open Database"}, "values": {"optical_gap_by_G₀W₀_and_the_Bethe–Salpeter_equation_in_eV": "4.49 (estimated for the indirect exciton, with the direct one at 7.22 eV)", "energy_of_the_lowest_direct_exciton_by_G₀W₀_and_the_Bethe–Salpeter_equation_in_eV": 7.22, "excess_of_the_least_direct_gap_over_the_band_gap_by_G₀W₀_before_the_exciton_in_eV": 2.73, "binding_energy_of_the_exciton_that_the_optical_gap_counts_in_eV": 0.39, "band_gap_by_G₀W₀_before_the_exciton_in_eV": 4.88, "is_found_to_have_a_dark_or_weak_lowest_exciton_with_no_bright_line_within_0.4_eV_(counted_as_no_if_its_brightness_isn't_calculated)": false}, "notes_on_the_results": {"notes": ["Band gap by G₀W₀: 4.88 eV, indirect, from Γ to X. The least direct gap is 7.61 eV, at a point near k = (0.1, 0.04, 0.01). Here k is in the reciprocal axes of the conventional cell.", "On r²SCAN's bands, all moved by one shift, the equation binds the lowest singlet exciton by 0.41 eV below the least direct gap, with an electronic permittivity of 4.45 in the random-phase approximation, after numerical corrections to the 0.42 and 0.41 eV that meshes of 1331 and 2744 k-points give. On G₀W₀'s own levels, by a run on a coarse mesh, that becomes 0.39 eV.", "The lowest singlet (3 states alike) is dark, with an oscillator strength under 0.0001 per nm³. It sets the optical gap all the same, since it can still absorb a little, by itself or with a phonon. The first bright line lies about 15 meV above it.", "Optical gap: 4.49 eV, with a numerical error of about 0.06 eV. That is an estimate of the indirect exciton's energy. Only the direct exciton is calculated, which lies at 7.22 eV, and the indirect one is taken to be bound as strongly. A compact exciton gains less from an indirect gap, so the real edge may lie somewhat higher. Light makes an indirect exciton only with a phonon, so absorption begins weakly."], "on_the_method": {"caveats": ["Optical gap: 4.49 eV, with a numerical error of about 0.06 eV. That is an estimate of the indirect exciton's energy."], "uncertainty_of_the_calculation": {"optical gap": "0.06 eV"}}}, "run_times": {"this_calculation": ["G₀W₀@r²SCAN quasiparticle energies with their ground state, 6 runs (2 atoms): from 2 s (16 k-points, 70 bands, 100 eV screening cutoff) to 52 s (16 k-points, 968 bands, 600 eV screening cutoff) on 4 vCPUs, summing to 1.7 min.", "r²SCAN single point with band energies, 4 runs (2 atoms): from 1 s (7×7×7 k-mesh, bands at 13 k-points) to 2 s (11×11×11 k-mesh, bands at 20 k-points) on 4 vCPUs, summing to 6 s.", "r²SCAN DFPT permittivity and Born charges with their ground state (2 atoms, 7×7×7 k-mesh, 8×8×8 k-mesh for the field's response in a reduced basis, 12×12×12 k-mesh for the sum of the electric susceptibility): 28 s on 4 vCPUs (Intel Xeon).", "BSE@r²SCAN singlet and triplet excitons with their ground state and RPA screening, 5 runs (2 atoms): from 4 s (6×6×6 k-mesh, 3 valence and 4 conduction bands, 23 empty bands in the screening, 50 eV screening cutoff) to 2.6 min (14×14×14 k-mesh, 3 valence and 4 conduction bands, 23 empty bands in the screening, 50 eV screening cutoff) on 16 vCPUs, summing to 3.1 min.", "BSE@G₀W₀@r²SCAN singlet exciton with its quasiparticle energies and ground state (2 atoms, 6×6×6 k-mesh, 3 valence and 4 conduction bands, 66 empty bands in the screening, 100 eV screening cutoff): 21 s on 16 vCPUs (AMD EPYC).", "Together these used 64 vCPU-minutes."]}}